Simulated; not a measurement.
{"formula": "Ba3Bi2TeO9", "space_group": "P-3c1", "property": "an insulator's quasiparticle gap, with spin–orbit coupling", "method": {"name": "G₀W₀ with spin–orbit coupling, starting from the crystal as relaxed in r²SCAN", "program": "dft", "run_in": "G₀W₀ with spin–orbit coupling", "as_run": ["G₀W₀ from r²SCAN, by the DFT code, on the structure that r²SCAN relaxed in the DFT code, with the screening's full dependence on frequency and without phonons. Each band edge is then moved as spin–orbit coupling moves it in r²SCAN."], "by_quantity": ["band gap, least direct gap: G₀W₀ from r²SCAN, plus r²SCAN's shift by spin–orbit coupling"], "in_general": "One step of many-body perturbation theory corrects the band edges, usually r²SCAN's. With elements beyond Ni, each then moves as spin–orbit coupling moves it in r²SCAN. Excitons and phonons are left out. On 23 heavy-atom crystals it missed measured gaps by 0.2 eV on average and 0.9 at worst, mostly too wide. Beyond those, CsF's was 0.8 too narrow. Copper's filled d levels make gaps about 1 eV too narrow, probably partly because our basis is incomplete. The DFT code calculates the quasiparticle levels, and r²SCAN's with and without the coupling. Our own scripts extrapolate the first in plane waves and k-points, interpolate them onto the crystal's denser bands, and add the coupling's effect.", "caveats": ["No parameter was fitted to measurement, but r²SCAN is G₀W₀'s usual start here because it came nearest to measured gaps in tests, which may have included this crystal."]}, "notes": ["G₀W₀ from r²SCAN, by the DFT code, on the structure that r²SCAN relaxed in the DFT code, with the screening's full dependence on frequency and without phonons. Each band edge is then moved as spin–orbit coupling moves it in r²SCAN."], "caution": "Some of these results are doubtful; see the notes after them.", "values": {"band_gap_by_G₀W₀_plus_r²SCAN's_shift_by_spin–orbit_coupling_in_eV": 2.76, "least_direct_gap_by_G₀W₀_plus_r²SCAN's_shift_by_spin–orbit_coupling_in_eV": 2.92, "excess_of_the_least_direct_gap_over_the_band_gap_by_G₀W₀_plus_r²SCAN's_shift_by_spin–orbit_coupling_in_eV": 0.15}, "structure": {"cell": {"a": 6.212, "c": 14.819}, "sites": [["Ba", "2a", 0, 0, 0.25], ["Ba", "4d", "1/3", "2/3", 0.081], ["Bi", "4d", "1/3", "2/3", 0.3324], ["Te", "2b", 0, 0, 0], ["O", "6f", 0.4459, 0, 0.25], ["O", "12g", 0.0759, 0.2857, 0.9248]], "relaxed_in": "r²SCAN", "starting_structure": "a measured one from the Crystallography Open Database"}, "notes_on_the_results": {"notes": ["Band gap in G₀W₀, with spin–orbit coupling: 2.76 eV, indirect, from a point near k = (0.01, 0.25, 0.11) to Γ. At their nearest, the two edges' k-points lie 0.30 Å⁻¹ apart. The least direct gap is 2.92 eV, at Γ. Here k is in the reciprocal axes of the conventional cell. Without the coupling the band gap is 3.60 eV. The steps and the error that follow are of that gap.", "In r²SCAN, G₀W₀'s two edge states lie 2.61 eV apart. With bare exact exchange in place of r²SCAN's exchange and correlation they would lie 9.2 eV apart, so screening takes back 5.6 eV. The quasiparticles' weights Z are 0.78 at the top and 0.82 at the bottom.", "Convergence: 9 k-points, with the screening and the empty bands cut off at 100 eV, give an unconverged 3.14 eV. Extrapolating the mesh, from 4 and 9 points, changes that by −0.01 eV. Extrapolating the basis, by runs with harder PAW files and cutoffs of up to 260 eV on a coarser mesh, and by a remainder that is fitted to higher cutoffs in small cells, changes it by +0.47 eV. An edge lies between the mesh's points, where the correction is interpolated. The numerical error is about ±0.09 eV, mostly from the basis."], "on_the_method": {"caveats": ["An edge lies between the mesh's points, where the correction is interpolated. The numerical error is about ±0.09 eV, mostly from the basis."], "uncertainty_of_the_calculation": {"band gap": "0.09 eV"}}}, "run_times": {"this_calculation": ["G₀W₀@r²SCAN quasiparticle energies with their ground state (30 atoms, 4 k-points, 1,255 bands, 100 eV screening cutoff): 30 s on 4 vCPUs (Intel Xeon).", "G₀W₀@r²SCAN quasiparticle energies with their ground state, 3 runs (30 atoms): from 16 s (9 k-points, 1,255 bands, 100 eV screening cutoff) to 87 s (4 k-points, 2,529 bands, 165 eV screening cutoff) on 16 vCPUs, summing to 2.2 min.", "G₀W₀@r²SCAN quasiparticle energies with their ground state (30 atoms, 4 k-points, 4,860 bands, 260 eV screening cutoff): 2.3 min on 60 vCPUs (AMD EPYC).", "r²SCAN single point with band energies, 2 runs (30 atoms, 36 k-points, bands at 2 k-points): 11 to 15 s each on 4 vCPUs (Intel Xeon).", "r²SCAN+SOC single point with band energies (30 atoms, 36 k-points, with a search for the band edges over many further k-points): 32 s on 16 vCPUs (AMD EPYC).", "Together these used 3.1 vCPU-hours."]}}